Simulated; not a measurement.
{"formula": "Y3MgPd2", "space_group": "P4/mmm", "property": "optical response and colour of a metal", "method": {"name": "r²SCAN", "program": "dft", "known_error": "In our tests on 21 metals, its reflectance near 633 nm missed the measured one by 4 percentage points in the median, but by 19 to 28 in copper, TiN and AuAl₂, and in an earlier test by 38 in VN."}, "notes": ["The spectrum is that of independent particles, without local fields or spin–orbit coupling. The free electrons' damping isn't calculated, but taken as 0.1 eV. The transitions between bands are smeared by 0.1 eV, and their lifetimes, which would smooth peaks and dips, are left out.", "A reflectance is a flat surface's at normal incidence, and the colour is that of its mirror reflection in daylight. They and ε are means over polarisations. The film is free-standing and has that mean ε, and the sunlight is AM1.5G. The sphere is far smaller than the wavelength, and a value for a range is a mean over photon energy.", "The lowest plasmon is taken as the first energy at which ε₁ rises through zero with an ε₂ under 2, or under 5 if that zero is sharp. The strongest peak of energy loss can lie far higher. Over 8 eV ε₁ often grazes zero, so the plasmon can be many eV wide, and another zero could have counted. Its energy hasn't been tested against measurement."], "values": {"unscreened_plasma_energy_of_free_electrons_eV": 4.45, "least_unscreened_plasma_energy_over_polarisations_eV": 3.63, "polarisation_of_plasmon_and_onset": "across c", "lowest_plasmon_eV": 11.23, "interband_onset_eV": null, "reflectance_percent": {"450 nm": 42, "550 nm": 49, "633 nm": 55, "650 nm": 57}, "permittivity_at_633_nm": {"ε1": -5.0, "ε2": 9.5}, "interband_ε2": {"0.5 eV": 71, "0.75 eV": 31, "1 eV": 19, "1.25 eV": 16, "1.5 eV": 16, "2 eV": 9.1, "3 eV": 5.2, "5 eV": 9.4}, "plasmonic_quality_−ε1/ε2_at_633_nm": 0.52, "colour_CIELAB": {"L*": 76, "a*": 0, "b*": 8, "C*": 8}, "sunlight_absorbed_by_an_opaque_piece_percent": 40, "daylight_through_a_10_nm_film_percent": 42, "width_of_hyperbolic_range_eV": 0.0, "absorption_of_a_small_sphere_in_water_um2_per_um3": {"400 to 700 nm": 32, "700 to 1350 nm": 7.2}, "mean_interband_ε2_from_800_to_2500_nm": 26}, "structure": {"cell": {"a": 3.552, "c": 11.21}, "sites": [["Y", "1a", 0, 0, 0], ["Y", "2g", 0, 0, 0.3032], ["Mg", "1d", 0.5, 0.5, 0.5], ["Pd", "2h", 0.5, 0.5, 0.1577]], "relaxed_in": "r²SCAN", "starting_structure": "a calculated one from the Alexandria database"}, "ground_state": {"method": "r²SCAN", "program": "dft", "energy_above_hull_meV_per_atom": 47, "magnetic_order": "none"}, "notes_on_the_results": {"notes": ["The free electrons' plasma energy is 4.45 eV (4.8 across c and 3.6 along c). The plasmon is given for light polarised across c, where the crystal conducts best. That polarisation's ε₁ first rises through zero at 2.88 eV, but with an ε₂ of 5.6 that is too damped to count as a plasmon. The lowest zero that is sharp, or has little loss, is the plasmon at 11.23 eV.", "Up to 8 eV, the mean ε₂ of the transitions between bands has a local peak of 10 at 4.8 eV. For light polarised across c, the ε₂ of the transitions between bands is already over 1 at 0.3 eV, the lowest energy that is looked at, so no onset is given. A clear window, in which it stays under 1 just above the plasmon, is looked for only where the plasmon lies under 5 eV.", "At 633 nm, depending on the polarisation, it reflects 54% across c and 57% along c, a contrast of 2 points by the unrounded values.", "Between 0.5 and 5 eV, a small sphere of it in water absorbs with its most prominent peak at 2.93 eV, where its cross-section for each volume is 46 μm² per μm³ and ε is −2.4 + 5.0i for the polarisation that absorbs most. The sphere's plasmon needs ε₁ near −3.5 and a small ε₂.", "From 2.89 eV to 3.19 eV, ε₁ is negative for one polarisation and positive for another, and that is the widest of several such stretches. But to count as hyperbolic it has to be larger in size than ε₂ in both, and no such range is 0.05 eV wide. Within that stretch it comes nearest at 3.09 eV, where ε is 1.1 + 5.5i across c and −0.88 + 4.4i along c."]}, "run_times": {"this_property": ["r²SCAN single point with independent-particle optics (6 atoms, 432 k-points, 107 bands, k·p interpolation between the k-points): 55 s on 4 vCPUs (AMD EPYC)."]}}